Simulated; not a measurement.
{"formula": "Ba2ZnSbN", "space_group": "P2_1/m", "property": "Bader charges", "method": {"name": "r²SCAN+rVV10, with Bader's analysis of the density", "program": "our DFT code", "known_error": "In our tests on over 100 crystals, our DFT code's and VASP's mean charges of an element differed by 0.01 e in the median, and by about 0.3 e at most, in perchlorates, where our DFT code's match a calculation with all the electrons."}, "notes": ["A Bader charge is not an oxidation state: in a salt it's usually smaller, and in an alloy it also counts how the atoms share the space.", "Our own script averages the atoms' charges, and gives any maximum of the density on a bond between two like atoms of a non-metal or metalloid to those atoms.", "The values leave out spin–orbit coupling.", "The remaining notes are on the crystal's structure and ground state.", "Without spin–orbit coupling, a narrow gap in r²SCAN+rVV10 of a compound of Sb, Te, Hg or Tl can be too wide as well as too narrow."], "values": {"mean_charges_e": {"Ba": 1.34, "Zn": 0.33, "Sb": -1.3, "N": -1.7}, "mean_basin_volumes_Å3": {"Ba": 28.5, "Zn": 18.3, "Sb": 46.6, "N": 19.4}}, "structure": {"cell": {"a": 7.335, "b": 4.35, "c": 9.362, "beta": 108.84}, "sites": [["Ba", "2e", 0.1893, 0.25, 0.3709], ["Ba", "2e", 0.201, 0.25, 0.9654], ["Zn", "2e", 0.5541, 0.25, 0.7582], ["Sb", "2e", 0.6644, 0.25, 0.3005], ["N", "2e", 0.8281, 0.25, 0.831]], "relaxed_in": "r²SCAN+rVV10", "starting_structure": "a calculated one from the Alexandria database"}, "ground_state": {"method": "r²SCAN+rVV10", "program": "our DFT code", "energy_above_hull_meV_per_atom": 0, "magnetic_order": "none"}, "run_times": {"this_property": ["Our DFT code, r²SCAN+rVV10 single point with Bader charges (10 atoms, 140 k-points): 12 s on 16 vCPUs (AMD EPYC)."]}}